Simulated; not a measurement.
{"formula": "CaLaRhCu", "space_group": "Amm2", "property": "optical response and colour of a metal", "method": {"name": "r²SCAN", "program": "dft", "known_error": "In our tests on 21 metals, its reflectance near 633 nm missed the measured one by 4 percentage points in the median, but by 19 to 28 in copper, TiN and AuAl₂, and in an earlier test by 38 in VN."}, "notes": ["The spectrum is that of independent particles, without local fields or spin–orbit coupling. The free electrons' damping isn't calculated, but taken as 0.1 eV. The transitions between bands are smeared by 0.1 eV, and their lifetimes, which would smooth peaks and dips, are left out.", "A reflectance is a flat surface's at normal incidence, and the colour is that of its mirror reflection in daylight. They and ε are means over polarisations. The film is free-standing and has that mean ε, and the sunlight is AM1.5G. The sphere is far smaller than the wavelength, and a value for a range is a mean over photon energy. The dip is the lowest clear local minimum from 390 to 750 nm, and its place is only rough.", "r²SCAN puts the filled d bands of Cu too high, so any transitions from them begin too low, in a true metal by some tenths of an eV. r²SCAN misplaces the f levels of La, so the transitions from or to them are unreliable.", "The lowest plasmon is taken as the first energy at which ε₁ rises through zero with an ε₂ under 2, or under 5 if that zero is sharp. The strongest peak of energy loss can lie far higher. Over 8 eV ε₁ often grazes zero, so the plasmon can be many eV wide, and another zero could have counted. Its energy hasn't been tested against measurement."], "structure": {"cell": {"a": 4.127, "b": 4.033, "c": 11.288}, "sites": [["Ca", "2a", 0, 0, 0], ["La", "2b", 0.5, 0, 0.277], ["Rh", "2a", 0, 0, 0.7156], ["Cu", "2b", 0.5, 0, 0.5718]], "relaxed_in": "r²SCAN", "starting_structure": "a calculated one from the Alexandria database"}, "values": {"unscreened_plasma_energy_of_free_electrons_eV": 3.7, "least_unscreened_plasma_energy_over_polarisations_eV": 3.59, "polarisation_of_plasmon_and_onset": "none, as they are those of the mean ε", "lowest_plasmon_eV": 10.69, "interband_onset_eV": null, "reflectance_percent": {"450 nm": 51, "550 nm": 50, "633 nm": 50, "650 nm": 51}, "permittivity_at_633_nm": {"ε1": -0.13, "ε2": 17}, "dip_in_reflectance": {"wavelength_nm": 420, "reflectance_percent": 47}, "interband_ε2": {"0.5 eV": 42, "0.75 eV": 21, "1 eV": 32, "1.25 eV": 31, "1.5 eV": 21, "2 eV": 17, "3 eV": 13, "5 eV": 4.9}, "plasmonic_quality_−ε1/ε2_at_633_nm": 0.01, "colour_CIELAB": {"L*": 77, "a*": 0, "b*": 0, "C*": 1}, "sunlight_absorbed_by_an_opaque_piece_percent": 44, "daylight_through_a_10_nm_film_percent": 27, "width_of_hyperbolic_range_eV": 0.0, "absorption_of_a_small_sphere_in_water_um2_per_um3": {"400 to 700 nm": 17, "700 to 1350 nm": 6.1}, "mean_interband_ε2_from_800_to_2500_nm": 28}, "ground_state": {"method": "r²SCAN", "program": "dft", "energy_above_hull_meV_per_atom": 28, "magnetic_order": "none"}, "notes_on_the_results": {"notes": ["The free electrons' plasma energy is 3.70 eV (3.8 along a, 3.8 along b and 3.6 along c). The mean ε₁ first rises through zero at 0.81 eV, but with an ε₂ of 23 that is too damped to count as a plasmon. The lowest zero that is sharp, or has little loss, is the plasmon at 10.69 eV.", "Up to 8 eV, the mean ε₂ of the transitions between bands has a local peak of 36 at 1.1 eV. It is already over 1 at 0.3 eV, the lowest energy that is looked at, so no onset is given. A clear window, in which it stays under 1 just above the plasmon, is looked for only where the plasmon lies under 5 eV.", "At 633 nm, by axis, ε is −5.6 + 20i along a, 2.1 + 20i along b and 3.1 + 11i along c. Depending on the polarisation, it reflects 59% along a, 52% along b and 40% along c, a contrast of 20 points by the unrounded values.", "The absorption of a small sphere of it in water has no strong, clear peak between 0.5 and 5 eV, but rises to 105 μm² per μm³ by 5 eV. The sphere's plasmon needs ε₁ near −3.5 and a small ε₂.", "From 1.40 eV to 2.58 eV, ε₁ is negative for one polarisation and positive for another, and that is the widest of several such stretches. But to count as hyperbolic it has to be larger in size than ε₂ in both, and no such range is 0.05 eV wide. Within that stretch it comes nearest at 1.96 eV, where ε is −5.6 + 20i along a, 2.1 + 20i along b and 3.1 + 11i along c."]}, "run_times": {"this_property": ["r²SCAN single point with independent-particle optics (4 atoms, 672 k-points, 336-point k-mesh for the optics, 79 bands, k·p interpolation between the k-points): 60 s on 4 vCPUs (AMD EPYC)."]}}